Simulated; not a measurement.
{"formula": "C12H14O2", "space_group": "P-1", "property": "relaxed structure and formation energy", "method": {"name": "r²SCAN+rVV10", "program": "dft", "known_error": "On molecular and organic crystals with hydrogen in our tests, none with a Hubbard U, it put 14 formation energies 0.1 eV per atom below their measured enthalpies, and made volumes 5% too small, on average. Its competing phases and elements may have used any of our builds. Put on one zero, their energies agreed within 0.13 meV per atom in nine of ten, but about one magnetic run in fifty ended in another state."}, "notes": ["The hull is built from a list of measured and predicted phases of these elements, in the same method. Most of those were relaxed by a learned potential and then loosely by DFT, which in a few left the potential's cell as it was.", "The formation energy leaves out zero-point energy, which matters with so much hydrogen.", "The cohesive energy is relative to free atoms, and not to free molecules.", "An organic compound can lie far above the hull and still keep, since its bonds change only over high barriers.", "The groups are judged by their atoms' distances, and leave out bonds to metals.", "A label such as C1 counts that element's sites, in the structure's order.", "The formation energy is relative to graphite, H₂ molecules and O₂ molecules.", "Our list of phases has no other structure of this formula, so none was compared.", "In a crystal of molecules, the gap in r²SCAN+rVV10 was typically 35 to 45% narrower than by G₀W₀ in our tests."], "structure": {"cell": {"a": 6.466, "b": 7.049, "c": 10.5, "alpha": 78.08, "beta": 73.97, "gamma": 82.55}, "sites": [["C", "2i", 0.0151, 0.047, 0.2567], ["C", "2i", 0.0155, 0.298, 0.8884], ["C", "2i", 0.0727, 0.2978, 0.7366], ["C", "2i", 0.0693, 0.8316, 0.2936], ["C", "2i", 0.1596, 0.7639, 0.4246], ["C", "2i", 0.2233, 0.6413, 0.0561], ["C", "2i", 0.2949, 0.9319, 0.417], ["C", "2i", 0.3158, 0.8042, 0.2201], ["C", "2i", 0.328, 0.6421, 0.3377], ["C", "2i", 0.3642, 0.9889, 0.2622], ["C", "2i", 0.3705, 0.7809, 0.0754], ["C", "2i", 0.4175, 0.4622, 0.3541], ["H", "2i", 0.0496, 0.4467, 0.6837], ["H", "2i", 0.0548, 0.1524, 0.9419], ["H", "2i", 0.1153, 0.3966, 0.9082], ["H", "2i", 0.0553, 0.7029, 0.5212], ["H", "2i", 0.2062, 0.0544, 0.462], ["H", "2i", 0.2425, 0.249, 0.6998], ["H", "2i", 0.2548, 0.6392, 0.9487], ["H", "2i", 0.2595, 0.4936, 0.1067], ["H", "2i", 0.345, 0.9236, 0.014], ["H", "2i", 0.4301, 0.8809, 0.4614], ["H", "2i", 0.5207, 0.0473, 0.2176], ["H", "2i", 0.3828, 0.3704, 0.4528], ["H", "2i", 0.4708, 0.5981, 0.728], ["H", "2i", 0.4591, 0.2679, 0.96], ["O", "2i", 0.1558, 0.8654, 0.7506], ["O", "2i", 0.1997, 0.1373, 0.2262]], "relaxed_in": "r²SCAN+rVV10", "before_relaxation": {"source": "a measured one from the Crystallography Open Database", "space_group": "P-1", "cell": {"a": 6.697, "b": 7.049, "c": 10.933, "alpha": 77.96, "beta": 75.68, "gamma": 80.98}, "sites": [["C", "2i", 0.0076, 0.0411, 0.2582], ["C", "2i", 0.0097, 0.3065, 0.8786], ["C", "2i", 0.0494, 0.3109, 0.7333], ["C", "2i", 0.0801, 0.8269, 0.2916], ["C", "2i", 0.1815, 0.7677, 0.4136], ["C", "2i", 0.2178, 0.6409, 0.0643], ["C", "2i", 0.2992, 0.943, 0.4028], ["C", "2i", 0.3111, 0.809, 0.2186], ["C", "2i", 0.3451, 0.6502, 0.3284], ["C", "2i", 0.3485, 0.9981, 0.2567], ["C", "2i", 0.355, 0.7853, 0.0795], ["C", "2i", 0.4497, 0.4721, 0.3421], ["H", "2i", 0.033, 0.441, 0.678], ["H", "2i", 0.044, 0.166, 0.914], ["H", "2i", 0.08, 0.422, 0.877], ["H", "2i", 0.084, 0.705, 0.491], ["H", "2i", 0.199, 0.059, 0.423], ["H", "2i", 0.203, 0.297, 0.701], ["H", "2i", 0.246, 0.653, 0.969], ["H", "2i", 0.262, 0.509, 0.111], ["H", "2i", 0.298, 0.912, 0.032], ["H", "2i", 0.421, 0.914, 0.445], ["H", "2i", 0.473, 0.067, 0.21], ["H", "2i", 0.474, 0.382, 0.423], ["H", "2i", 0.481, 0.564, 0.744], ["H", "2i", 0.492, 0.256, 0.942], ["O", "2i", 0.164, 0.88, 0.7443], ["O", "2i", 0.1761, 0.1401, 0.2245]]}}, "values": {"formation_energy_eV_per_atom": -0.146, "energy_above_hull_meV_per_atom": 198, "cohesive_energy_eV_per_atom": 4.82, "band_gap_eV": 4.62, "gap_is_direct": false, "least_direct_gap_eV": 4.65, "density_g_per_cm3": 1.41, "volume_Å3_per_atom": 8.01, "magnetic_order": "none", "covalent_groups_of_non_metals_per_formula_unit": {"C12H14O2": 1}, "dimensions_of_bonding": 0, "is_polar": false, "nearest_neighbours_Å": {"C–H": 1.08, "C–O": 1.21, "C–C": 1.32}, "neighbours": {"C1": "2 O at 1.21 and 1.35 Å (122° apart) and 1 C at 1.51 Å", "C2, C3, C6, C7 and C11": "2 H at 1.09 to 1.10 Å (107 to 109° apart) and 2 C at 1.50 to 1.54 Å (C–C–C 97 to 112°)", "C4 and C8": "4 C at 1.50 to 1.60 Å", "C5": "1 H at 1.09 Å and 3 C (1 at 1.51, 1 at 1.54 and 1 at 1.60 Å)", "C9": "3 C (1 at 1.32 and 2 at 1.51 Å)", "C10": "1 H at 1.09 Å, 1 O at 1.46 Å and 2 C at 1.54 and 1.55 Å", "C12": "2 H at 1.08 Å (118° apart) and 1 C at 1.32 Å", "H1, H2, H3, H4, H5, H6, H7, H8, H9, H10, H11, H12, H13 and H14": "1 C at 1.08 to 1.10 Å", "O1": "1 C at 1.21 Å", "O2": "2 C at 1.35 and 1.46 Å (106° apart)"}, "lowest_mixture_of_other_formulas": [{"formula": "CH4", "space_group": "I-43m", "share_of_atoms": 0.446, "formation_energy_eV_per_atom": -0.258, "structure_is_from": "the Materials Project"}, {"formula": "C", "share_of_atoms": 0.339}, {"formula": "H2O", "space_group": "R-3", "share_of_atoms": 0.214, "formation_energy_eV_per_atom": -1.067, "structure_is_from": "the Materials Project"}], "energy_above_that_mixture_meV_per_atom": 198}, "measured": ["Measured at 293 K: a = 6.697 Å, b = 7.049 Å, c = 10.933 Å, α = 77.96°, β = 75.68° and γ = 80.98° (Organic & biomolecular chemistry, 2003; COD 7151587). The relaxed volume is 7.7% smaller. In the measured cell, the relaxed fractional coordinates put every atom but H within 0.24 Å of its measured place, and every H within 0.63 Å. A measured place of H is often rough, above all where it was found with X-rays, which hardly see H and put it too near the atom that it is bonded to."], "notes_on_the_results": {"notes": ["DFT reaches this structure both by itself and after a learned potential has taken the relaxation's first steps. No distortion of lower symmetry was looked for, except any that an order of spins or orbitals brings, so the crystal may be unstable against one.", "Its volume ends 8% smaller than in the measured structure from which it began. The calculation leaves out thermal and zero-point expansion.", "The strongest bonds, judged by their lengths, form separate C₁₂H₁₄O₂ groups, and the shortest contact between those is H–H at 2.19 Å. Between atoms other than H it is C–O at 3.31 Å.", "No moments survive from a start with parallel spins.", "The band gap is indirect, from the zone-boundary point k = (0.5, 0.5, 0) to a point near k = (0.39, 0.02, −0.19). The least direct gap lies at a point near k = (0.46, 0.09, −0.24). Here k is in the reciprocal axes of the conventional cell."]}, "run_times": {"relaxation_and_ground_state": ["The learned potential PET-MAD, first guess at the structure, which DFT may not use (56 atoms): 39 s on 4 vCPUs (AMD EPYC).", "r²SCAN+rVV10 single point, 2 runs (56 atoms, 24 k-points, spin-polarised): 9 to 13 s each on 16 vCPUs (Intel Xeon).", "r²SCAN+rVV10 relaxation, 5 runs (56 atoms): from 10 s (24 k-points, 2 steps) to 25 s (18 k-points, 15 steps) on 16 vCPUs, summing to 98 s.", "r²SCAN+rVV10 single point with band energies, 3 runs (56 atoms, 24 k-points): from 9 s (bands at 38 k-points) to 30 s (bands at 114 k-points) on 16 vCPUs, summing to 62 s.", "Together these used 51 vCPU-minutes."]}}